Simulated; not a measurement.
{"material": "amorphous Sc₀.₈Y₀.₂O₁.₅ on GaN", "family": "amorphous insulators on GaN and silicon carbide", "design": {"channel": "GaN", "host": "Sc", "guest": "Y", "share": 0.2, "nitrogen": 0}, "what": "one periodic stack of amorphous Sc₀.₈Y₀.₂O₁.₅ and GaN(0001), with two interfaces", "formula": "Ga120Sc35Y9H18N120O75", "method": "Quenched from the melt with the learned potential PET-MAD, and partly relaxed in r²SCAN with the channel's inner planes held. The barriers use this stack's line-up, HSE06 edges for the channel, and dielectric-dependent PBE0 edges for the vibrating glass. The channel is two mirrored halves, whose backs are capped with hydrogen and face each other across a gap.", "check_against_measurements": {"summary": "Barriers for holes were compared with 18 photoemission values from three groups, mostly of simple oxides on GaN. A change of insulator within one group's values was 0.63 eV off, against 1.03 eV for predicting no change, but among the metal oxides alone it was hardly better than predicting no change. Barriers for electrons failed the same check (1.6 eV off, no better than no change), and oxynitrides, the interface's own dipole and the other properties are unchecked.", "properties": {"barrier for holes": {"bar": "missed, with an error in a change of 0.63 eV, where 0.5 was allowed and predicting no change gives 1.03", "least_change_taken_as_resolved": "0.65 eV"}}, "failed": {"barrier for electrons": "an error in a change of 1.63 eV, against a bar of 0.50 and 1.60 for predicting no change"}}, "known_limit": "Against 12 measured cases on GaN and SiC, ten of this method's conduction edges were within about 0.8 eV, as often high as low. MgO's was about 3 eV too low, and that of an oxide of Al and Ti 1.5 eV too high. So a change in the barrier for electrons between insulators was no better than predicting none.", "caveats": ["By our own rule, a cell is partly crystallised if its cations' strongest Bragg peak is over half a perfect crystal's. Glassy ones have 0.15 to 0.4 of it, and some lie between.", "The hybrid's gaps of these glasses can miss those of real films by about 2 eV either way. Silica's is 9.9 eV against a measured 8.9 (Afanas'ev and Stesmans, 2000), and MgO's barriers on GaN are 2.3 eV for holes and 0.1 for electrons, against a measured 1.2 and 2.8 (Supardan and colleagues, 2019)."], "quench_ps": 13.8, "partly_crystallised": false, "strongest_bragg_peak_of_the_cations": 0.383, "barriers_ev": {"electrons": 1.706, "holes": 1.095}, "r2scan_gap_at_one_k_point_ev": 2.353, "largest_force_left_ev_angstrom": 0.061, "structure_from_learned_potential": {"lattice_angstrom": [[9.567, 5.524, 0.0], [-9.567, 5.524, 0.0], [0.0, 0.0, 47.012]], "sites_fractional": [["Ga", 0.9974, 0.4963, 0.5983], ["Ga", 0.1701, 0.832, 0.5972], ["Ga", 0.0009, 0.9994, 0.5956], ["Ga", 0.1681, 0.3321, 0.5969], ["Ga", 0.3337, 0.6669, 0.5973], ["Ga", 0.3334, 0.1665, 0.5969], ["Ga", 0.5004, 0.4972, 0.5956], ["Ga", 0.6674, 0.8322, 0.5969], ["Ga", 0.4994, 0.9963, 0.5979], ["Ga", 0.6685, 0.3321, 0.5964], ["Ga", 0.8341, 0.6656, 0.5956], ["Ga", 0.8341, 0.1659, 0.5977], ["N", 0.165, 0.663, 0.5838], ["N", 0.3348, 0.9996, 0.5836], ["N", 0.1679, 0.1663, 0.5829], ["N", 0.3337, 0.4996, 0.5835], ["N", 0.4998, 0.8323, 0.5832], ["N", 0.5018, 0.3317, 0.5827], ["N", 0.6671, 0.6657, 0.5828], ["N", 0.8334, 0.9994, 0.5833], ["N", 0.6666, 0.1639, 0.5839], ["N", 0.8339, 0.4984, 0.583], ["N", 0.0026, 0.8325, 0.5832], ["N", 0.0006, 0.3313, 0.5836], ["Ga", 0.1662, 0.6659, 0.5421], ["Ga", 0.3337, 1.0, 0.5419], ["Ga", 0.1672, 0.167, 0.5415], ["Ga", 0.3332, 0.5001, 0.5417], ["Ga", 0.4998, 0.8333, 0.5418], ["Ga", 0.5003, 0.333, 0.5414], ["Ga", 0.6667, 0.6668, 0.5414], ["Ga", 0.8331, 0.0001, 0.5417], ["Ga", 0.6666, 0.1659, 0.542], ["Ga", 0.8337, 0.4996, 0.5416], ["Ga", 0.0008, 0.8333, 0.5416], ["Ga", 0.0, 0.3331, 0.542], ["N", 0.0, 0.5, 0.528], ["N", 0.1667, 0.8333, 0.528], ["N", 0.0, 0.0, 0.528], ["N", 0.1667, 0.3333, 0.528], ["N", 0.3333, 0.6667, 0.528], ["N", 0.3333, 0.1667, 0.528], ["N", 0.5, 0.5, 0.528], ["N", 0.6667, 0.8333, 0.528], ["N", 0.5, 0.0, 0.528], ["N", 0.6667, 0.3333, 0.528], ["N", 0.8333, 0.6667, 0.528], ["N", 0.8333, 0.1667, 0.528], ["Ga", 0.0, 0.5, 0.4863], ["Ga", 0.1667, 0.8333, 0.4863], ["Ga", 0.0, 0.0, 0.4863], ["Ga", 0.1667, 0.3333, 0.4863], ["Ga", 0.3333, 0.6667, 0.4863], ["Ga", 0.3333, 0.1667, 0.4863], ["Ga", 0.5, 0.5, 0.4863], ["Ga", 0.6667, 0.8333, 0.4863], ["Ga", 0.5, 0.0, 0.4863], ["Ga", 0.6667, 0.3333, 0.4863], ["Ga", 0.8333, 0.6667, 0.4863], ["Ga", 0.8333, 0.1667, 0.4863], ["N", 0.1667, 0.6667, 0.4727], ["N", 0.3333, 1.0, 0.4727], ["N", 0.1667, 0.1667, 0.4727], ["N", 0.3333, 0.5, 0.4727], ["N", 0.5, 0.8333, 0.4727], ["N", 0.5, 0.3333, 0.4727], ["N", 0.6667, 0.6667, 0.4727], ["N", 0.8333, 1.0, 0.4727], ["N", 0.6667, 0.1667, 0.4727], ["N", 0.8333, 0.5, 0.4727], ["N", 0.0, 0.8333, 0.4727], ["N", 1.0, 0.3333, 0.4727], ["Ga", 0.1667, 0.6667, 0.4311], ["Ga", 0.3333, 1.0, 0.4311], ["Ga", 0.1667, 0.1667, 0.4311], ["Ga", 0.3333, 0.5, 0.4311], ["Ga", 0.5, 0.8333, 0.4311], ["Ga", 0.5, 0.3333, 0.4311], ["Ga", 0.6667, 0.6667, 0.4311], ["Ga", 0.8333, 1.0, 0.4311], ["Ga", 0.6667, 0.1667, 0.4311], ["Ga", 0.8333, 0.5, 0.4311], ["Ga", 0.0, 0.8333, 0.4311], ["Ga", 1.0, 0.3333, 0.4311], ["N", 0.0, 0.5, 0.4175], ["N", 0.1667, 0.8333, 0.4175], ["N", 0.0, 0.0, 0.4175], ["N", 0.1667, 0.3333, 0.4175], ["N", 0.3333, 0.6667, 0.4175], ["N", 0.3333, 0.1667, 0.4175], ["N", 0.5, 0.5, 0.4175], ["N", 0.6667, 0.8333, 0.4175], ["N", 0.5, 0.0, 0.4175], ["N", 0.6667, 0.3333, 0.4175], ["N", 0.8333, 0.6667, 0.4175], ["N", 0.8333, 0.1667, 0.4175], ["Ga", 0.0, 0.5, 0.3758], ["Ga", 0.1667, 0.8333, 0.3758], ["Ga", 0.0, 0.0, 0.3758], ["Ga", 0.1667, 0.3333, 0.3758], ["Ga", 0.3333, 0.6667, 0.3758], ["Ga", 0.3333, 0.1667, 0.3758], ["Ga", 0.5, 0.5, 0.3758], ["Ga", 0.6667, 0.8333, 0.3758], ["Ga", 0.5, 0.0, 0.3758], ["Ga", 0.6667, 0.3333, 0.3758], ["Ga", 0.8333, 0.6667, 0.3758], ["Ga", 0.8333, 0.1667, 0.3758], ["N", 0.1667, 0.6667, 0.3622], ["N", 0.3333, 1.0, 0.3622], ["N", 0.1667, 0.1667, 0.3622], ["N", 0.3333, 0.5, 0.3622], ["N", 0.5, 0.8333, 0.3622], ["N", 0.5, 0.3333, 0.3622], ["N", 0.6667, 0.6667, 0.3622], ["N", 0.8333, 1.0, 0.3622], ["N", 0.6667, 0.1667, 0.3622], ["N", 0.8333, 0.5, 0.3622], ["N", 0.0, 0.8333, 0.3622], ["N", 1.0, 0.3333, 0.3622], ["H", 0.3333, 1.0, 0.3405], ["H", 0.1667, 0.1667, 0.3405], ["H", 0.3333, 0.5, 0.3405], ["H", 0.5, 0.8333, 0.3405], ["H", 0.6667, 0.6667, 0.3405], ["H", 0.6667, 0.1667, 0.3405], ["H", 0.8333, 0.5, 0.3405], ["H", 0.0, 0.8333, 0.3405], ["H", 1.0, 0.3333, 0.3405], ["Ga", 0.0033, 0.503, 0.9979], ["Ga", 0.1731, 0.8324, 0.0025], ["Ga", 0.0025, 0.9996, 0.0004], ["Ga", 0.1683, 0.3348, 0.9984], ["Ga", 0.3358, 0.6673, 0.9981], ["Ga", 0.335, 0.1649, 0.002], ["Ga", 0.4999, 0.4996, 0.0003], ["Ga", 0.6697, 0.8375, 0.0011], ["Ga", 0.5035, 0.999, 0.0002], ["Ga", 0.6705, 0.3329, 0.0002], ["Ga", 0.8303, 0.6611, 0.0016], ["Ga", 0.8389, 0.1683, 0.9997], ["N", 0.1692, 0.6645, 0.0138], ["N", 0.3382, 0.0014, 0.0147], ["N", 0.1685, 0.1677, 0.0132], ["N", 0.3336, 0.4982, 0.0131], ["N", 0.5016, 0.8334, 0.0137], ["N", 0.5023, 0.3335, 0.0135], ["N", 0.6654, 0.6666, 0.0139], ["N", 0.8386, 0.0029, 0.014], ["N", 0.671, 0.1662, 0.0134], ["N", 0.8354, 0.4978, 0.0138], ["N", 0.0012, 0.8314, 0.0133], ["N", 0.0034, 0.3354, 0.0127], ["Ga", 0.167, 0.6652, 0.055], ["Ga", 0.3345, 0.0003, 0.0559], ["Ga", 0.1667, 0.1675, 0.0551], ["Ga", 0.333, 0.4998, 0.0547], ["Ga", 0.4995, 0.8328, 0.0551], ["Ga", 0.5008, 0.3339, 0.0553], ["Ga", 0.6662, 0.6666, 0.0554], ["Ga", 0.8341, 0.0008, 0.0554], ["Ga", 0.6674, 0.1665, 0.055], ["Ga", 0.8342, 0.4993, 0.0552], ["Ga", 0.0001, 0.8333, 0.0553], ["Ga", 0.0007, 0.334, 0.0545], ["N", 0.0, 0.5, 0.0689], ["N", 0.1667, 0.8333, 0.0689], ["N", 0.0, 0.0, 0.0689], ["N", 0.1667, 0.3333, 0.0689], ["N", 0.3333, 0.6667, 0.0689], ["N", 0.3333, 0.1667, 0.0689], ["N", 0.5, 0.5, 0.0689], ["N", 0.6667, 0.8333, 0.0689], ["N", 0.5, 0.0, 0.0689], ["N", 0.6667, 0.3333, 0.0689], ["N", 0.8333, 0.6667, 0.0689], ["N", 0.8333, 0.1667, 0.0689], ["Ga", 0.0, 0.5, 0.1105], ["Ga", 0.1667, 0.8333, 0.1105], ["Ga", 0.0, 0.0, 0.1105], ["Ga", 0.1667, 0.3333, 0.1105], ["Ga", 0.3333, 0.6667, 0.1105], ["Ga", 0.3333, 0.1667, 0.1105], ["Ga", 0.5, 0.5, 0.1105], ["Ga", 0.6667, 0.8333, 0.1105], ["Ga", 0.5, 0.0, 0.1105], ["Ga", 0.6667, 0.3333, 0.1105], ["Ga", 0.8333, 0.6667, 0.1105], ["Ga", 0.8333, 0.1667, 0.1105], ["N", 0.1667, 0.6667, 0.1241], ["N", 0.3333, 1.0, 0.1241], ["N", 0.1667, 0.1667, 0.1241], ["N", 0.3333, 0.5, 0.1241], ["N", 0.5, 0.8333, 0.1241], ["N", 0.5, 0.3333, 0.1241], ["N", 0.6667, 0.6667, 0.1241], ["N", 0.8333, 1.0, 0.1241], ["N", 0.6667, 0.1667, 0.1241], ["N", 0.8333, 0.5, 0.1241], ["N", 0.0, 0.8333, 0.1241], ["N", 1.0, 0.3333, 0.1241], ["Ga", 0.1667, 0.6667, 0.1657], ["Ga", 0.3333, 1.0, 0.1657], ["Ga", 0.1667, 0.1667, 0.1657], ["Ga", 0.3333, 0.5, 0.1657], ["Ga", 0.5, 0.8333, 0.1657], ["Ga", 0.5, 0.3333, 0.1657], ["Ga", 0.6667, 0.6667, 0.1657], ["Ga", 0.8333, 1.0, 0.1657], ["Ga", 0.6667, 0.1667, 0.1657], ["Ga", 0.8333, 0.5, 0.1657], ["Ga", 0.0, 0.8333, 0.1657], ["Ga", 1.0, 0.3333, 0.1657], ["N", 0.0, 0.5, 0.1793], ["N", 0.1667, 0.8333, 0.1793], ["N", 0.0, 0.0, 0.1793], ["N", 0.1667, 0.3333, 0.1793], ["N", 0.3333, 0.6667, 0.1793], ["N", 0.3333, 0.1667, 0.1793], ["N", 0.5, 0.5, 0.1793], ["N", 0.6667, 0.8333, 0.1793], ["N", 0.5, 0.0, 0.1793], ["N", 0.6667, 0.3333, 0.1793], ["N", 0.8333, 0.6667, 0.1793], ["N", 0.8333, 0.1667, 0.1793], ["Ga", 0.0, 0.5, 0.221], ["Ga", 0.1667, 0.8333, 0.221], ["Ga", 0.0, 0.0, 0.221], ["Ga", 0.1667, 0.3333, 0.221], ["Ga", 0.3333, 0.6667, 0.221], ["Ga", 0.3333, 0.1667, 0.221], ["Ga", 0.5, 0.5, 0.221], ["Ga", 0.6667, 0.8333, 0.221], ["Ga", 0.5, 0.0, 0.221], ["Ga", 0.6667, 0.3333, 0.221], ["Ga", 0.8333, 0.6667, 0.221], ["Ga", 0.8333, 0.1667, 0.221], ["N", 0.1667, 0.6667, 0.2346], ["N", 0.3333, 1.0, 0.2346], ["N", 0.1667, 0.1667, 0.2346], ["N", 0.3333, 0.5, 0.2346], ["N", 0.5, 0.8333, 0.2346], ["N", 0.5, 0.3333, 0.2346], ["N", 0.6667, 0.6667, 0.2346], ["N", 0.8333, 1.0, 0.2346], ["N", 0.6667, 0.1667, 0.2346], ["N", 0.8333, 0.5, 0.2346], ["N", 0.0, 0.8333, 0.2346], ["N", 1.0, 0.3333, 0.2346], ["H", 0.3333, 1.0, 0.2563], ["H", 0.1667, 0.1667, 0.2563], ["H", 0.3333, 0.5, 0.2563], ["H", 0.5, 0.8333, 0.2563], ["H", 0.6667, 0.6667, 0.2563], ["H", 0.6667, 0.1667, 0.2563], ["H", 0.8333, 0.5, 0.2563], ["H", 0.0, 0.8333, 0.2563], ["H", 1.0, 0.3333, 0.2563], ["O", 0.589, 0.4529, 0.7982], ["O", 0.8451, 0.8313, 0.9156], ["O", 0.863, 0.0359, 0.6889], ["Sc", 0.4983, 0.5123, 0.8334], ["Sc", 0.8069, 0.332, 0.7585], ["Sc", 0.4204, 0.2013, 0.8757], ["O", 0.9462, 0.2692, 0.8533], ["O", 0.5041, 0.9976, 0.7485], ["Sc", 0.509, 0.1277, 0.7192], ["O", 0.5065, 0.3258, 0.6838], ["O", 0.1561, 0.9723, 0.7951], ["O", 0.4321, 0.1649, 0.7977], ["Sc", 0.9763, 0.1636, 0.7187], ["Sc", 0.6647, 0.97, 0.7562], ["O", 0.6319, 0.318, 0.7411], ["O", 0.8355, 0.1685, 0.747], ["O", 0.3491, 0.1866, 0.6358], ["Sc", 0.5041, 0.806, 0.8191], ["Y", 0.1483, 0.3114, 0.8704], ["O", 0.0143, 0.0017, 0.9603], ["O", 0.2883, 0.3899, 0.8321], ["O", 0.1563, 0.4429, 0.9047], ["O", 0.0028, 0.503, 0.9592], ["O", 0.5082, 0.4914, 0.7429], ["Sc", 0.3391, 0.3278, 0.6639], ["O", 0.989, 0.3161, 0.6863], ["O", 0.0279, 0.1292, 0.9055], ["Sc", 0.1747, 0.1713, 0.9367], ["Sc", 0.0048, 0.8335, 0.653], ["Sc", 0.4949, 0.1657, 0.6574], ["O", 0.6723, 0.3328, 0.6365], ["O", 0.0021, 0.9967, 0.6352], ["O", 0.2701, 0.2869, 0.7782], ["Y", 0.0039, 0.8051, 0.9417], ["O", 0.1645, 0.3256, 0.9581], ["O", 0.8443, 0.169, 0.9593], ["Sc", 0.201, 0.1521, 0.8116], ["Sc", 0.3206, 0.8336, 0.6656], ["Sc", 0.8308, 0.3325, 0.6649], ["O", 0.1796, 0.6724, 0.6888], ["O", 0.6538, 0.315, 0.9609], ["O", 0.553, 0.1539, 0.8545], ["Sc", 0.6536, 0.6463, 0.7723], ["Y", 0.0048, 0.649, 0.7149], ["Sc", 0.6736, 0.6874, 0.9423], ["O", 0.0396, 0.0392, 0.7369], ["O", 0.2077, 0.1275, 0.8584], ["O", 0.1119, 0.4673, 0.8002], ["O", 0.8179, 0.6537, 0.9624], ["O", 0.3576, 0.016, 0.6875], ["O", 0.171, 0.3242, 0.6368], ["O", 0.1913, 0.8484, 0.9634], ["O", 0.653, 0.8252, 0.6357], ["Sc", 0.3422, 0.9948, 0.9398], ["Y", 0.6708, 0.9862, 0.6663], ["O", 0.3349, 0.8059, 0.7979], ["O", 0.8727, 0.8822, 0.8588], ["Sc", 0.288, 0.4667, 0.7885], ["O", 0.7003, 0.8546, 0.9624], ["O", 0.7785, 0.2975, 0.8013], ["O", 0.2808, 0.5767, 0.7534], ["O", 0.4924, 0.9932, 0.6378], ["Y", 0.1603, 0.4985, 0.6636], ["Sc", 0.997, 0.3649, 0.934], ["O", 0.1642, 0.1837, 0.6872], ["Sc", 0.3258, 0.9657, 0.7766], ["Y", 0.7336, 0.1459, 0.8722], ["Sc", 0.0047, 0.154, 0.6576], ["Sc", 0.5057, 0.6602, 0.6575], ["O", 0.5082, 0.4951, 0.9597], ["O", 0.5046, 0.0092, 0.9608], ["O", 0.7002, 0.9945, 0.9076], ["O", 0.6317, 0.6167, 0.6859], ["O", 0.4832, 0.6282, 0.7982], ["Sc", 0.4503, 0.3035, 0.765], ["Sc", 0.6603, 0.4988, 0.7169], ["Y", 0.4432, 0.6387, 0.7215], ["O", 0.9998, 0.1252, 0.8108], ["O", 0.6532, 0.1659, 0.6849], ["O", 0.8195, 0.2864, 0.9106], ["Sc", 0.4979, 0.3221, 0.9402], ["O", 0.3342, 0.1598, 0.9609], ["O", 0.9814, 0.469, 0.637], ["O", 0.6676, 0.9412, 0.7964], ["O", 0.3431, 0.1193, 0.7405], ["O", 0.5349, 0.6879, 0.8516], ["O", 0.0447, 0.8494, 0.6939], ["O", 0.8168, 0.7969, 0.7946], ["O", 0.497, 0.1635, 0.9145], ["Sc", 0.5994, 0.2899, 0.8205], ["O", 0.3453, 0.3065, 0.9114], ["O", 0.5538, 0.6582, 0.9095], ["O", 0.8136, 0.4929, 0.6881], ["O", 0.8378, 0.6681, 0.6352], ["O", 0.9794, 0.5028, 0.7502], ["Sc", 0.9536, 0.2861, 0.812], ["O", 0.1454, 0.796, 0.7528], ["Sc", 0.0419, 0.9814, 0.882], ["Sc", 0.1873, 0.0414, 0.7096], ["Sc", 0.1633, 0.636, 0.7729], ["Y", 0.348, 0.527, 0.93], ["O", 0.3343, 0.6701, 0.6369], ["Sc", 0.6724, 0.1673, 0.9384], ["Y", 0.9863, 0.8626, 0.7644], ["O", 0.3449, 0.4997, 0.6827], ["O", 0.8354, 0.162, 0.6376], ["O", 0.3496, 0.6615, 0.9604], ["O", 0.5039, 0.4947, 0.6353], ["O", 0.8117, 0.6484, 0.7427], ["O", 0.6288, 0.7838, 0.7451], ["Sc", 0.6779, 0.8184, 0.8806], ["Sc", 0.6804, 0.5104, 0.6569], ["O", 0.487, 0.802, 0.6853], ["Sc", 0.8409, 0.0027, 0.9353], ["Sc", 0.827, 0.9426, 0.8214], ["O", 0.1711, 0.8323, 0.6368], ["O", 0.1707, 0.9662, 0.9124], ["O", 0.6771, 0.9518, 0.8493], ["O", 0.532, 0.3736, 0.8546]]}, "structure_after_r2scan": {"lattice_angstrom": [[9.567, 5.524, 0.0], [-9.567, 5.524, 0.0], [0.0, 0.0, 47.012]], "sites_fractional": [["Ga", 0.9939, 0.4971, 0.5983], ["Ga", 0.1666, 0.8331, 0.5972], ["Ga", 0.9979, 0.0014, 0.5955], ["Ga", 0.1648, 0.3335, 0.597], ["Ga", 0.3302, 0.6682, 0.5974], ["Ga", 0.3303, 0.1682, 0.5968], ["Ga", 0.4971, 0.4988, 0.5957], ["Ga", 0.6639, 0.8333, 0.597], ["Ga", 0.4957, 0.9976, 0.5978], ["Ga", 0.6651, 0.3333, 0.5965], ["Ga", 0.8305, 0.6663, 0.5955], ["Ga", 0.8305, 0.1671, 0.5978], ["N", 0.1617, 0.6641, 0.5839], ["N", 0.3314, 0.0009, 0.5836], ["N", 0.165, 0.168, 0.5828], ["N", 0.3307, 0.501, 0.5835], ["N", 0.4965, 0.8335, 0.5832], ["N", 0.4991, 0.3334, 0.5828], ["N", 0.6641, 0.6671, 0.5829], ["N", 0.8302, 0.0006, 0.5833], ["N", 0.6634, 0.1651, 0.584], ["N", 0.8308, 0.4993, 0.583], ["N", 0.9995, 0.8339, 0.5833], ["N", 0.9974, 0.3324, 0.5836], ["Ga", 0.1658, 0.666, 0.5422], ["Ga", 0.3334, 0.0002, 0.542], ["Ga", 0.1669, 0.1673, 0.5415], ["Ga", 0.3327, 0.5003, 0.5418], ["Ga", 0.4994, 0.8335, 0.5419], ["Ga", 0.5001, 0.3333, 0.5415], ["Ga", 0.6663, 0.667, 0.5415], ["Ga", 0.8326, 0.0003, 0.5418], ["Ga", 0.6662, 0.1661, 0.5421], ["Ga", 0.8334, 0.4997, 0.5416], ["Ga", 0.0005, 0.8335, 0.5416], ["Ga", 0.9997, 0.3332, 0.5421], ["N", 0.0, 0.5, 0.528], ["N", 0.1667, 0.8333, 0.528], ["N", 0.0, 0.0, 0.528], ["N", 0.1667, 0.3333, 0.528], ["N", 0.3333, 0.6667, 0.528], ["N", 0.3333, 0.1667, 0.528], ["N", 0.5, 0.5, 0.528], ["N", 0.6667, 0.8333, 0.528], ["N", 0.5, 0.0, 0.528], ["N", 0.6667, 0.3333, 0.528], ["N", 0.8333, 0.6667, 0.528], ["N", 0.8333, 0.1667, 0.528], ["Ga", 0.0, 0.5, 0.4863], ["Ga", 0.1667, 0.8333, 0.4863], ["Ga", 0.0, 0.0, 0.4863], ["Ga", 0.1667, 0.3333, 0.4863], ["Ga", 0.3333, 0.6667, 0.4863], ["Ga", 0.3333, 0.1667, 0.4863], ["Ga", 0.5, 0.5, 0.4863], ["Ga", 0.6667, 0.8333, 0.4863], ["Ga", 0.5, 0.0, 0.4863], ["Ga", 0.6667, 0.3333, 0.4863], ["Ga", 0.8333, 0.6667, 0.4863], ["Ga", 0.8333, 0.1667, 0.4863], ["N", 0.1667, 0.6667, 0.4727], ["N", 0.3333, 1.0, 0.4727], ["N", 0.1667, 0.1667, 0.4727], ["N", 0.3333, 0.5, 0.4727], ["N", 0.5, 0.8333, 0.4727], ["N", 0.5, 0.3333, 0.4727], ["N", 0.6667, 0.6667, 0.4727], ["N", 0.8333, 1.0, 0.4727], ["N", 0.6667, 0.1667, 0.4727], ["N", 0.8333, 0.5, 0.4727], ["N", 0.0, 0.8333, 0.4727], ["N", 1.0, 0.3333, 0.4727], ["Ga", 0.1667, 0.6667, 0.4311], ["Ga", 0.3333, 1.0, 0.4311], ["Ga", 0.1667, 0.1667, 0.4311], ["Ga", 0.3333, 0.5, 0.4311], ["Ga", 0.5, 0.8333, 0.4311], ["Ga", 0.5, 0.3333, 0.4311], ["Ga", 0.6667, 0.6667, 0.4311], ["Ga", 0.8333, 1.0, 0.4311], ["Ga", 0.6667, 0.1667, 0.4311], ["Ga", 0.8333, 0.5, 0.4311], ["Ga", 0.0, 0.8333, 0.4311], ["Ga", 1.0, 0.3333, 0.4311], ["N", 0.0, 0.5, 0.4175], ["N", 0.1667, 0.8333, 0.4175], ["N", 0.0, 0.0, 0.4175], ["N", 0.1667, 0.3333, 0.4175], ["N", 0.3333, 0.6667, 0.4175], ["N", 0.3333, 0.1667, 0.4175], ["N", 0.5, 0.5, 0.4175], ["N", 0.6667, 0.8333, 0.4175], ["N", 0.5, 0.0, 0.4175], ["N", 0.6667, 0.3333, 0.4175], ["N", 0.8333, 0.6667, 0.4175], ["N", 0.8333, 0.1667, 0.4175], ["Ga", 0.0, 0.5, 0.3758], ["Ga", 0.1667, 0.8333, 0.3758], ["Ga", 0.0, 0.0, 0.3758], ["Ga", 0.1667, 0.3333, 0.3758], ["Ga", 0.3333, 0.6667, 0.3758], ["Ga", 0.3333, 0.1667, 0.3758], ["Ga", 0.5, 0.5, 0.3758], ["Ga", 0.6667, 0.8333, 0.3758], ["Ga", 0.5, 0.0, 0.3758], ["Ga", 0.6667, 0.3333, 0.3758], ["Ga", 0.8333, 0.6667, 0.3758], ["Ga", 0.8333, 0.1667, 0.3758], ["N", 0.1667, 0.6667, 0.3622], ["N", 0.3333, 1.0, 0.3622], ["N", 0.1667, 0.1667, 0.3622], ["N", 0.3333, 0.5, 0.3622], ["N", 0.5, 0.8333, 0.3622], ["N", 0.5, 0.3333, 0.3622], ["N", 0.6667, 0.6667, 0.3622], ["N", 0.8333, 1.0, 0.3622], ["N", 0.6667, 0.1667, 0.3622], ["N", 0.8333, 0.5, 0.3622], ["N", 0.0, 0.8333, 0.3622], ["N", 1.0, 0.3333, 0.3622], ["H", 0.3333, 1.0, 0.3405], ["H", 0.1667, 0.1667, 0.3405], ["H", 0.3333, 0.5, 0.3405], ["H", 0.5, 0.8333, 0.3405], ["H", 0.6667, 0.6667, 0.3405], ["H", 0.6667, 0.1667, 0.3405], ["H", 0.8333, 0.5, 0.3405], ["H", 0.0, 0.8333, 0.3405], ["H", 1.0, 0.3333, 0.3405], ["Ga", 0.0029, 0.5033, 0.9981], ["Ga", 0.1721, 0.8328, 0.0017], ["Ga", 0.0018, 0.0006, 0.0003], ["Ga", 0.1676, 0.3352, 0.9982], ["Ga", 0.3352, 0.6673, 0.9978], ["Ga", 0.3341, 0.1654, 0.0017], ["Ga", 0.4996, 0.5005, 0.9999], ["Ga", 0.6691, 0.8379, 0.0011], ["Ga", 0.5018, 0.9991, 0.0], ["Ga", 0.6695, 0.3333, 0.0002], ["Ga", 0.8296, 0.6617, 0.001], ["Ga", 0.8381, 0.1692, 0.9999], ["N", 0.1693, 0.6658, 0.0136], ["N", 0.3369, 0.0017, 0.0145], ["N", 0.168, 0.1683, 0.0132], ["N", 0.3333, 0.4985, 0.013], ["N", 0.5009, 0.8338, 0.0136], ["N", 0.5015, 0.3341, 0.0133], ["N", 0.6651, 0.6672, 0.0137], ["N", 0.8378, 0.0035, 0.014], ["N", 0.6699, 0.1664, 0.0134], ["N", 0.8347, 0.4987, 0.0137], ["N", 0.0006, 0.832, 0.013], ["N", 0.0031, 0.3358, 0.0129], ["Ga", 0.1671, 0.6657, 0.0549], ["Ga", 0.3342, 0.0002, 0.0557], ["Ga", 0.1667, 0.1676, 0.055], ["Ga", 0.333, 0.4998, 0.0546], ["Ga", 0.4994, 0.8329, 0.0549], ["Ga", 0.5006, 0.334, 0.0551], ["Ga", 0.6661, 0.6666, 0.0553], ["Ga", 0.834, 0.0009, 0.0554], ["Ga", 0.6672, 0.1664, 0.055], ["Ga", 0.8341, 0.4996, 0.0551], ["Ga", 0.0, 0.8332, 0.055], ["Ga", 0.0008, 0.3341, 0.0545], ["N", 0.0, 0.5, 0.0689], ["N", 0.1667, 0.8333, 0.0689], ["N", 0.0, 0.0, 0.0689], ["N", 0.1667, 0.3333, 0.0689], ["N", 0.3333, 0.6667, 0.0689], ["N", 0.3333, 0.1667, 0.0689], ["N", 0.5, 0.5, 0.0689], ["N", 0.6667, 0.8333, 0.0689], ["N", 0.5, 0.0, 0.0689], ["N", 0.6667, 0.3333, 0.0689], ["N", 0.8333, 0.6667, 0.0689], ["N", 0.8333, 0.1667, 0.0689], ["Ga", 0.0, 0.5, 0.1105], ["Ga", 0.1667, 0.8333, 0.1105], ["Ga", 0.0, 0.0, 0.1105], ["Ga", 0.1667, 0.3333, 0.1105], ["Ga", 0.3333, 0.6667, 0.1105], ["Ga", 0.3333, 0.1667, 0.1105], ["Ga", 0.5, 0.5, 0.1105], ["Ga", 0.6667, 0.8333, 0.1105], ["Ga", 0.5, 0.0, 0.1105], ["Ga", 0.6667, 0.3333, 0.1105], ["Ga", 0.8333, 0.6667, 0.1105], ["Ga", 0.8333, 0.1667, 0.1105], ["N", 0.1667, 0.6667, 0.1241], ["N", 0.3333, 1.0, 0.1241], ["N", 0.1667, 0.1667, 0.1241], ["N", 0.3333, 0.5, 0.1241], ["N", 0.5, 0.8333, 0.1241], ["N", 0.5, 0.3333, 0.1241], ["N", 0.6667, 0.6667, 0.1241], ["N", 0.8333, 1.0, 0.1241], ["N", 0.6667, 0.1667, 0.1241], ["N", 0.8333, 0.5, 0.1241], ["N", 0.0, 0.8333, 0.1241], ["N", 1.0, 0.3333, 0.1241], ["Ga", 0.1667, 0.6667, 0.1657], ["Ga", 0.3333, 1.0, 0.1657], ["Ga", 0.1667, 0.1667, 0.1657], ["Ga", 0.3333, 0.5, 0.1657], ["Ga", 0.5, 0.8333, 0.1657], ["Ga", 0.5, 0.3333, 0.1657], ["Ga", 0.6667, 0.6667, 0.1657], ["Ga", 0.8333, 1.0, 0.1657], ["Ga", 0.6667, 0.1667, 0.1657], ["Ga", 0.8333, 0.5, 0.1657], ["Ga", 0.0, 0.8333, 0.1657], ["Ga", 1.0, 0.3333, 0.1657], ["N", 0.0, 0.5, 0.1793], ["N", 0.1667, 0.8333, 0.1793], ["N", 0.0, 0.0, 0.1793], ["N", 0.1667, 0.3333, 0.1793], ["N", 0.3333, 0.6667, 0.1793], ["N", 0.3333, 0.1667, 0.1793], ["N", 0.5, 0.5, 0.1793], ["N", 0.6667, 0.8333, 0.1793], ["N", 0.5, 0.0, 0.1793], ["N", 0.6667, 0.3333, 0.1793], ["N", 0.8333, 0.6667, 0.1793], ["N", 0.8333, 0.1667, 0.1793], ["Ga", 0.0, 0.5, 0.221], ["Ga", 0.1667, 0.8333, 0.221], ["Ga", 0.0, 0.0, 0.221], ["Ga", 0.1667, 0.3333, 0.221], ["Ga", 0.3333, 0.6667, 0.221], ["Ga", 0.3333, 0.1667, 0.221], ["Ga", 0.5, 0.5, 0.221], ["Ga", 0.6667, 0.8333, 0.221], ["Ga", 0.5, 0.0, 0.221], ["Ga", 0.6667, 0.3333, 0.221], ["Ga", 0.8333, 0.6667, 0.221], ["Ga", 0.8333, 0.1667, 0.221], ["N", 0.1667, 0.6667, 0.2346], ["N", 0.3333, 1.0, 0.2346], ["N", 0.1667, 0.1667, 0.2346], ["N", 0.3333, 0.5, 0.2346], ["N", 0.5, 0.8333, 0.2346], ["N", 0.5, 0.3333, 0.2346], ["N", 0.6667, 0.6667, 0.2346], ["N", 0.8333, 1.0, 0.2346], ["N", 0.6667, 0.1667, 0.2346], ["N", 0.8333, 0.5, 0.2346], ["N", 0.0, 0.8333, 0.2346], ["N", 1.0, 0.3333, 0.2346], ["H", 0.3333, 1.0, 0.2563], ["H", 0.1667, 0.1667, 0.2563], ["H", 0.3333, 0.5, 0.2563], ["H", 0.5, 0.8333, 0.2563], ["H", 0.6667, 0.6667, 0.2563], ["H", 0.6667, 0.1667, 0.2563], ["H", 0.8333, 0.5, 0.2563], ["H", 0.0, 0.8333, 0.2563], ["H", 1.0, 0.3333, 0.2563], ["O", 0.5663, 0.4599, 0.7979], ["O", 0.8435, 0.8374, 0.9151], ["O", 0.8528, 0.0409, 0.6887], ["Sc", 0.4777, 0.5199, 0.833], ["Sc", 0.7881, 0.3389, 0.7581], ["Sc", 0.4015, 0.209, 0.8762], ["O", 0.9221, 0.2777, 0.8532], ["O", 0.4877, 0.0079, 0.749], ["Sc", 0.4949, 0.1364, 0.7189], ["O", 0.4981, 0.3298, 0.6836], ["O", 0.1348, 0.978, 0.7946], ["O", 0.4071, 0.1725, 0.7977], ["Sc", 0.9607, 0.1694, 0.7189], ["Sc", 0.6464, 0.9785, 0.7566], ["O", 0.6136, 0.3256, 0.7411], ["O", 0.8199, 0.1755, 0.7472], ["O", 0.342, 0.1905, 0.6356], ["Sc", 0.4832, 0.813, 0.8188], ["Y", 0.1228, 0.3109, 0.8688], ["O", 0.0108, 0.004, 0.9602], ["O", 0.2672, 0.3967, 0.8317], ["O", 0.1506, 0.4435, 0.9043], ["O", 0.0016, 0.5028, 0.9596], ["O", 0.4908, 0.4998, 0.7423], ["Sc", 0.331, 0.3318, 0.6638], ["O", 0.9804, 0.3205, 0.6865], ["O", 0.0179, 0.1335, 0.9061], ["Sc", 0.1713, 0.1706, 0.9361], ["Sc", 0.9964, 0.836, 0.6525], ["Sc", 0.4863, 0.1691, 0.6573], ["O", 0.6651, 0.3351, 0.6366], ["O", 0.9961, 0.0005, 0.635], ["O", 0.2494, 0.2942, 0.7777], ["Y", 0.0008, 0.8088, 0.941], ["O", 0.1628, 0.3255, 0.958], ["O", 0.842, 0.1706, 0.9595], ["Sc", 0.184, 0.1585, 0.8111], ["Sc", 0.3129, 0.838, 0.6657], ["Sc", 0.8226, 0.3365, 0.6653], ["O", 0.1734, 0.6758, 0.6896], ["O", 0.6513, 0.3151, 0.9611], ["O", 0.5349, 0.1641, 0.8544], ["Sc", 0.6325, 0.6529, 0.7722], ["Y", 0.9954, 0.6556, 0.7145], ["Sc", 0.6703, 0.6904, 0.9416], ["O", 0.0239, 0.0439, 0.7365], ["O", 0.1886, 0.1336, 0.8585], ["O", 0.0873, 0.4715, 0.8002], ["O", 0.8163, 0.6583, 0.9619], ["O", 0.347, 0.0204, 0.6873], ["O", 0.1636, 0.328, 0.6368], ["O", 0.1874, 0.8511, 0.9627], ["O", 0.6463, 0.8293, 0.6357], ["Sc", 0.3395, 0.9983, 0.9392], ["Y", 0.6618, 0.9909, 0.6661], ["O", 0.3141, 0.8129, 0.798], ["O", 0.8548, 0.892, 0.859], ["Sc", 0.2647, 0.4723, 0.7886], ["O", 0.6973, 0.8553, 0.9623], ["O", 0.7553, 0.3044, 0.8006], ["O", 0.2588, 0.5836, 0.7538], ["O", 0.485, 0.9971, 0.6377], ["Y", 0.1528, 0.5023, 0.6638], ["Sc", 0.9929, 0.3644, 0.9341], ["O", 0.1552, 0.1882, 0.6869], ["Sc", 0.3056, 0.973, 0.7761], ["Y", 0.7127, 0.1543, 0.8729], ["Sc", 0.9968, 0.1565, 0.6577], ["Sc", 0.5001, 0.6646, 0.658], ["O", 0.5081, 0.4975, 0.9593], ["O", 0.4984, 0.0099, 0.9608], ["O", 0.6917, 0.0029, 0.9087], ["O", 0.6265, 0.6232, 0.6852], ["O", 0.4603, 0.6351, 0.7981], ["Sc", 0.4301, 0.3113, 0.7644], ["Sc", 0.6469, 0.5074, 0.7171], ["Y", 0.4199, 0.6447, 0.7218], ["O", 0.9812, 0.1345, 0.8117], ["O", 0.6435, 0.1702, 0.6851], ["O", 0.8152, 0.2926, 0.9113], ["Sc", 0.4971, 0.3225, 0.9404], ["O", 0.332, 0.1617, 0.9609], ["O", 0.9745, 0.4721, 0.6371], ["O", 0.6484, 0.9515, 0.797], ["O", 0.3273, 0.1262, 0.7402], ["O", 0.5173, 0.6979, 0.8513], ["O", 0.0336, 0.8527, 0.6934], ["O", 0.7959, 0.8052, 0.7946], ["O", 0.494, 0.165, 0.9143], ["Sc", 0.5767, 0.2967, 0.8202], ["O", 0.3446, 0.3083, 0.9119], ["O", 0.5486, 0.6637, 0.9093], ["O", 0.8039, 0.4969, 0.6885], ["O", 0.831, 0.6693, 0.6349], ["O", 0.96, 0.5113, 0.7504], ["Sc", 0.9281, 0.291, 0.8118], ["O", 0.1282, 0.8041, 0.7525], ["Sc", 0.025, 0.9835, 0.8822], ["Sc", 0.1718, 0.0444, 0.7097], ["Sc", 0.1414, 0.6425, 0.7736], ["Y", 0.3431, 0.5249, 0.9294], ["O", 0.3266, 0.6721, 0.6369], ["Sc", 0.669, 0.166, 0.9385], ["Y", 0.9643, 0.8656, 0.764], ["O", 0.3377, 0.5043, 0.6828], ["O", 0.8285, 0.1653, 0.6376], ["O", 0.3475, 0.6593, 0.9602], ["O", 0.4971, 0.4988, 0.6354], ["O", 0.7924, 0.6556, 0.7433], ["O", 0.6051, 0.7903, 0.7456], ["Sc", 0.6619, 0.8271, 0.8802], ["Sc", 0.6732, 0.5132, 0.6571], ["O", 0.4777, 0.8072, 0.685], ["Sc", 0.8369, 0.0059, 0.9352], ["Sc", 0.8072, 0.951, 0.8215], ["O", 0.1633, 0.8336, 0.6368], ["O", 0.166, 0.9788, 0.9125], ["O", 0.6584, 0.9621, 0.8501], ["O", 0.5079, 0.3798, 0.8543]]}, "definitions": "The barrier for holes is the channel's valence edge less the insulator's, and that for electrons is the insulator's conduction edge less the channel's. By our own rule, the glass's valence edge passes over one filled level for every 20 anions, which in oxides usually puts it 0.2 to 0.7 eV under the highest, and with nitrogen can put it further. Its conduction edge passes over up to as many empty levels that are spread over fewer than ten atoms.", "run_times": ["r²SCAN and HSE06 on the channel's crystal (4 atoms): 11 s on 16 vCPUs (Intel Xeon).", "melt, quench and vibrations of the glass with PET-MAD, 6 runs (100 atoms): 1,062 to 2,041 s each on 4 vCPUs (AMD EPYC, Intel Xeon).", "r²SCAN relaxation of the glass in the DFT code, 6 runs (100 atoms): 71 to 405 s each on 16 vCPUs (AMD EPYC, Intel Xeon).", "levels of the glass in the DFT code, once with HSE06 and twice with dielectric-dependent PBE0, 6 runs (100 atoms): 217 to 459 s each on 16 vCPUs (AMD EPYC, Intel Xeon).", "melt and quench of the insulator on the channel with PET-MAD, 10 runs (287 atoms): 608 to 1,584 s each on 16 vCPUs (AMD EPYC, Intel Xeon).", "r²SCAN relaxation of the stack in the DFT code, 10 runs (377 atoms): 322 to 886 s each on 16 vCPUs (AMD EPYC, Intel Xeon)."]}